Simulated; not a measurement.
{"fragment": "NH2", "formula": "H2N", "covered_by": "Me-amd*, 4 in the cell, or 2.4 a nm²", "abbreviations": {"Me-amd": "N,N'-dimethylacetamidinate, C4H9N2"}, "face": "Ru(10-15)", "about": "Part of a network of reactions for the thermal atomic layer deposition of Ru on itself. The slab was cut from the crystal at rev-vdW-DF2's lattice (a = 2.711, c = 4.276 Å), and is 7.2 Å thick, with its lowest 50% of atoms held. It has narrow (0001) terraces, between steps of both close-packed sorts. In rev-vdW-DF2's tests of this slab with Cl, CO and an adatom, a finer k-mesh than the energies' moved an energy of adsorption by up to 0.01 eV (0.6%), a wider cell (where the site was the same) by 0.01 eV (0.6%), and more held layers by 0.13 eV (7.0%), where the percentages are of those energies' mean size.", "method": "Plane-wave PAW DFT in our DFT code. rev-vdW-DF2 made the structures and vibrations, from starts that learned potentials proposed, and r²SCAN+rVV10, optB88-vdW and RPBE are single points on those structures. optB88-vdW is close kin to rev-vdW-DF2, so their agreement shows little. RPBE has no dispersion, so it binds large fragments too weakly, to the slab and to each other. A star marks what is adsorbed. Energies are electronic, with no zero-point energy unless they say so. PET-MAD ran with D3 dispersion. The slab is Ru100, with its lowest 50 atoms held, in a cell of 1.69 nm² by 25 Å, with a dipole correction. Its k-mesh is 2×2 shifted for structures and 2×2 shifted for energies, which are extrapolated from a Gaussian smearing of 0.2 eV. Each energy had a search for lower electronic states. rev-vdW-DF2's also tested for a magnet, and the other methods have spin only where it found one. In a bond or a structure the slab's atoms are marked (s) and the layer's (l), and z is from the slab's highest atom under the layer alone. Atoms count as bonded within 1.22 times the sum of their covalent radii plus 0.1 Å, and hollows of different stacking aren't told apart. Wavenumbers are with the slab held still, so by the reduced mass the stretch of a bond to one of its atoms is too low, by up to about half where that atom is much the lighter. The layer is held still too, so the stretch of a heavy atom's bond to one of its light atoms can be several times too low. The layer's copies are spectators, and whatever the equation names is added to them. Every structure has that same count, which stay whole on the slab but are arranged anew, and its energy is taken against the layer alone, as its own search arranged it, which needn't be the lowest way. What is added can squeeze the spectators into the rest of a small cell, which can cost more than on a wide face at this coverage. Only a metal atom that is added, bare or in a complex, may bond to spectators, and not if one of its ligands is their like. Any other bond to one counts as another species, and so as another step. Whether such a layer would form, or last at a process's temperature, isn't tested here.", "the_layer_alone_in_rev-vdW-DF2": {"copies_by_their_bonds": {"N to 1 Ru (×2)": 4}}, "known_errors": ["Against 9 binding energies of H, O and small molecules on Ru, Rh and Ir, derived from measurements, the mean absolute error was 0.33 eV (29% of the mean size) in rev-vdW-DF2, 0.49 (43%) in r²SCAN+rVV10, 0.33 (29%) in optB88-vdW and 0.29 (25%) in RPBE. In rev-vdW-DF2, all of them were too strong. RPBE's error is mostly that of NH₃ and two alkanes, which it binds too weakly or not at all. In rev-vdW-DF2, 7 differences between them of over 0.2 eV (0.61 on average) were 25% off, and 100% had the right sign. So rev-vdW-DF2 missed our pass mark (0.2 eV and 25%, with differences under 50% off and 85% right in sign). Trends between faces are barely tested. No measured case had a halogen, a precursor or a large ligand, or was on Mo or a compound.", "That check is of clean faces. Among spectators only two values were checked, water's binding among O on Ru and CO's barrier to burning among O on Rh (with 0.44 of a layer, against the measured 0.5), and the mean absolute error was 0.18 eV (20% of the mean size) in rev-vdW-DF2, 0.33 (37%) in r²SCAN+rVV10, 0.18 (21%) in optB88-vdW and 0.27 (30%) in RPBE. These are too few for a pass.", "A lower arrangement may exist. A fragment that is no step's reactant has seldom had such a start.", "Of 161 random states and tops on covered faces, a search twice as long from another seed found one lower by over 0.1 eV for 29 (18%), by 1.12 eV at most, and only a higher one for 25. It found one for 1 of the 2 that had none.", "In 14 random cases with no spin in the narrower cells, VASP's r²SCAN+rVV10 gave the saddles' heights over their two ends within 0.008 eV of this program's on average (1.0% of their mean size), and 0.04 eV at worst."], "search": "The learned potential PET-MAD relaxed 66 starts, and then 32 changes to the lowest. Some were set aside, as a spectator broke up (12 starts). Another learned potential relaxed the lowest again. DFT relaxed 4 of the proposed structures.", "reaction": "NH3(g) → NH2* + 0.5 H2(g)", "its_energy_eV": {"covered": {"rev-vdW-DF2": -0.79, "r²SCAN+rVV10": -0.89, "optB88-vdW": -0.79, "RPBE": 0.11, "range": "1.00 eV, 155% of their mean size (0.10 eV without RPBE)", "signs": "differ, but only by RPBE's"}, "clean": {"rev-vdW-DF2": -1.28, "r²SCAN+rVV10": -1.37, "optB88-vdW": -1.29, "RPBE": -0.83}}, "rise_from_the_clean_face_eV": {"rev-vdW-DF2": 0.49, "r²SCAN+rVV10": 0.47, "optB88-vdW": 0.49, "RPBE": 0.95, "range": "0.48 eV, 80% of their mean size (0.02 eV without RPBE)", "signs": "agree"}, "in_rev-vdW-DF2": {"bonded": "N to 2 Ru", "bonded_on_the_clean_face": "N to 2 Ru", "bonds_to_the_slab_Å": {"N1–Ru(s)": [2.11, 2.12]}, "own_bonds_Å": {"N1–H2": 1.02, "N1–H3": 1.02}, "bader_charge_e": -0.39, "bader_charges_e": {"N1": -1.08, "H2": 0.34, "H3": 0.35}, "work_function_eV": {"the_layer_alone": 2.95, "with_it": 2.82}, "wavenumbers_cm-1": "67 303 481 583 646 676 1459 3336 3436", "to_the_nearest_spectators_Å": ["N1–H(l) 2.82", "H3–H(l) 3.35", "N1–C(l) 3.42"], "structure_Å": "N1 0.00 0.00 1.40; H2 0.52 0.28 2.24; H3 -0.87 -0.47 1.67; Ru(s) 1.06 -0.91 -0.18; Ru(s) -0.16 1.36 -0.20; H(l) -1.66 2.12 2.25; H(l) -2.39 -3.22 2.84; C(l) 1.43 -2.85 2.66"}, "notes": ["Some of the clean face's values are from a cell of another width."], "run_times": ["a search for a fragment's layers with the learned potential PET-MAD (220 atoms): 7,335 s on 16 vCPUs (AMD EPYC).", "anneals by molecular dynamics, and relaxations with a learned potential, and not DFT (160 atoms): 135 s on one shared H100.", "relaxations with a learned potential, and not DFT, 2 runs (160 to 163 atoms): 2 to 3 s each on one shared H100.", "rev-vdW-DF2 relaxation of a slab in our DFT code, 8 runs (160 to 163 atoms): 489 to 1,105 s each on 16 vCPUs (AMD EPYC, Intel Xeon).", "rev-vdW-DF2 single point on a slab in our DFT code, with a search for lower electronic states, 3 runs (160 to 163 atoms): 194 to 782 s each on 16 vCPUs (AMD EPYC, Intel Xeon).", "a search for a fragment's poses with the learned potential PET-MAD (103 atoms): 119 s on 16 vCPUs (AMD EPYC).", "a search for a fragment's poses among spectators with the learned potential PET-MAD (163 atoms): 1,641 s on 16 vCPUs (Intel Xeon).", "r²SCAN+rVV10 single point on a slab in our DFT code, with a search for lower electronic states, 2 runs (160 to 163 atoms): 316 to 355 s each on 16 vCPUs (AMD EPYC).", "optB88-vdW single point on a slab in our DFT code, with a search for lower electronic states, 2 runs (160 to 163 atoms): 80 to 81 s each on 16 vCPUs (AMD EPYC).", "RPBE single point on a slab in our DFT code, with a search for lower electronic states, 2 runs (160 to 163 atoms): 51 to 137 s each on 16 vCPUs (AMD EPYC, Intel Xeon).", "rev-vdW-DF2 force constants of an adsorbate by finite differences in our DFT code (163 atoms): 1,622 s on 16 vCPUs (Intel Xeon)."]}